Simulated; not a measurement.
{"formula": "Li4UO5", "space_group": "I4/m", "property": "point defect", "of": {"defect": "F on O's site", "site": ["O", "8h", 0.0868, 0.7112, 0]}, "method": {"name": "HSE06 supercell at one k-point, with the atoms held where r²SCAN left them after a search in PBEsol, and corrected for its size", "program": "VASP 6.6.1, with our DFT code for the band gap and the permittivities, and pydefect 0.10.1 for the correction"}, "notes": ["Charges from +1 to −1 were calculated, in a supercell of 80 atoms whose images lie 9.5 Å apart. There, at one mean-value k-point, away from Γ, VASP relaxed eleven defect structures with PBEsol, and then, with r²SCAN, the best at each charge that the defect held. A relaxation stops, often at its first step in the second functional, once it is predicted to gain under 4 meV more in the first or 8 meV in the second, and that gain is counted. One that runs out of steps may have up to 50 meV left. The size correction (after Kumagai and Oba) uses a static permittivity of 13 to 22 by axis. Of two sites it is on the one that is lowest at a charge of +1, by 0.48 eV in PBEsol. Its other charges were started only there, and on another site its levels may differ.", "Only the nearest neighbours are listed, so longer bonds may be left out.", "The remaining notes are on the crystal's structure and ground state.", "Where empty 5f levels set the gap, that in r²SCAN can be far narrower than a hybrid functional's, and we haven't tested it against measurement.", "With spin–orbit coupling a gap in r²SCAN is usually too narrow, so it needn't be nearer the real one than the gap without."], "caution": "Some of these results are doubtful; see the notes after them.", "values": {"host_band_gap_eV": 4.03, "stable_charges": [1, 0], "transition_levels": [{"charges": "+1/0", "above_valence_band_eV": 2.42, "below_conduction_band_eV": 1.62}]}, "structure": {"cell": {"a": 6.689, "c": 4.44}, "sites": [["Li", "8h", 0.1854, 0.4191, 0], ["U", "2a", 0, 0, 0], ["O", "2b", 0, 0, 0.5], ["O", "8h", 0.0868, 0.7112, 0]], "relaxed_in": "r²SCAN", "starting_structure": "a calculated one from the Materials Project"}, "ground_state": {"method": "r²SCAN", "program": "our DFT code", "energy_above_hull_meV_per_atom": 0, "magnetic_order": "none"}, "notes_on_the_results": {"notes": ["VASP then ran HSE06 on two of the defect's structures and on the perfect cell, with the atoms held. Those are the states that were stable in r²SCAN or might become so, and the hybrid hasn't tested any other charge. The valence-band top is the perfect cell's highest level, moved by r²SCAN's step from its k-point to the true top, and the gap of 4.0 eV is HSE06's by our DFT code. These values leave out spin–orbit coupling, which narrows the ground state's gap by 0.42 eV.", "As the Fermi level rises through the gap, the defect's charge goes from +1 to 0. (+1/0) lies 2.42 eV above the valence-band top and 1.62 eV below the conduction-band bottom. No negative state was found to be stable in the gap.", "Counting from the valence-band top, the study from r²SCAN's energies, in the same gap, has (+1/0) at 2.54 eV.", "At a charge of +1, it has 5 Li at 2.01 to 2.50 Å and 1 U at 2.28 Å, where O had 5 Li at 2.02 to 2.33 Å and 1 U at 2.02 Å. At a charge of 0, with one unpaired electron and 89% of the atoms' spin on one U, it has 5 Li at 1.96 to 2.51 Å and 1 U at 2.30 Å, where O had 5 Li at 2.02 to 2.33 Å and 1 U at 2.02 Å, and lies 0.3 Å off the site.", "Much of the conduction-band bottom lies on U, whose 5f levels r²SCAN misplaces, so the defect's levels are less sure than usual. At a charge of −1 the extra electrons spread widely from each of the search's usual starting structures that settled in PBEsol, whose conduction band lies too low. A DX centre isn't ruled out.", "HSE06 often makes so wide a gap too narrow, by a few tenths of an eV or, in the widest, by over 2 eV, so levels may lie further from one edge or both than is given, and one just inside the true gap may be missed.", "The remaining notes are on the crystal's structure and ground state.", "Learned potentials relaxed some other structures of this formula and put them higher, and DFT didn't calculate them, so one may still be lower."], "on_the_method": {"known_error": "Twenty donors' levels were 0.13 eV from measured ones on average, but the eight deeper than 0.1 eV were 0.3 off and the worst 1.2."}}, "run_times": {"this_property": ["Our DFT code, r²SCAN single point (10 atoms, 96 k-points): 4 s on 4 vCPUs (AMD EPYC).", "Our DFT code, HSE06 single point with band energies (10 atoms, 5×5×5 k-mesh, bands at 5 k-points): 42 s on 16 vCPUs (AMD EPYC).", "Our DFT code, r²SCAN single point with band energies (10 atoms, 7×7×7 k-mesh, bands at 4 k-points): 9 s on 4 vCPUs (AMD EPYC).", "Our DFT code, r²SCAN DFPT Γ-point phonons, permittivity and Born charges with their ground state (10 atoms, 160 k-points, 640-point k-mesh for the field's response in a reduced basis, 1,024-point k-mesh for the sum of the electric susceptibility): 1.9 min on 16 vCPUs (AMD EPYC).", "pydefect, finite-size charge corrections, 12 runs: 2 to 3 s each on 4 vCPUs, summing to 25 s.", "Its runs, timed or not, include those on the perfect crystal, and the semilocal search for the defect's structures."]}}